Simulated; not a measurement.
{"formula": "La4PdN", "space_group": "C2/c", "property": "optical response and colour of a metal", "method": {"name": "r²SCAN", "program": "dft", "known_error": "In our tests on 21 metals, its reflectance near 633 nm missed the measured one by 4 percentage points in the median, but by 19 to 28 in copper, TiN and AuAl₂, and in an earlier test by 38 in VN."}, "notes": ["The spectrum is that of independent particles, without local fields or spin–orbit coupling. The free electrons' damping isn't calculated, but taken as 0.1 eV. The transitions between bands are smeared by 0.1 eV, and their lifetimes, which would smooth peaks and dips, are left out.", "A reflectance is a flat surface's at normal incidence, and the colour is that of its mirror reflection in daylight. They and ε are means over polarisations. The film is free-standing and has that mean ε, and the sunlight is AM1.5G. The sphere is far smaller than the wavelength, and a value for a range is a mean over photon energy.", "r²SCAN misplaces the f levels of La, so the transitions from or to them are unreliable.", "The lowest plasmon is taken as the first energy at which ε₁ rises through zero with an ε₂ under 2, or under 5 if that zero is sharp. The strongest peak of energy loss can lie far higher. Over 8 eV ε₁ often grazes zero, so the plasmon can be many eV wide, and another zero could have counted. Its energy hasn't been tested against measurement."], "caution": "The crystal's structure or ground state is in some doubt; see the notes after the results.", "structure": {"cell": {"a": 8.125, "b": 14.691, "c": 6.507, "beta": 121.35}, "sites": [["La", "8f", 0.1447, 0.1985, 0.1442], ["La", "8f", 0.2316, 0.0468, 0.6941], ["Pd", "4e", 0, 0.6117, 0.25], ["N", "4e", 0, 0.0698, 0.25]], "relaxed_in": "r²SCAN", "starting_structure": "a calculated one from the Alexandria database"}, "values": {"unscreened_plasma_energy_of_free_electrons_eV": 2.16, "least_unscreened_plasma_energy_over_polarisations_eV": 2.0, "polarisation_of_plasmon_and_onset": "in the direction in which the crystal conducts best", "lowest_plasmon_eV": 11.18, "interband_onset_eV": null, "reflectance_percent": {"450 nm": 42, "550 nm": 54, "633 nm": 57, "650 nm": 57}, "permittivity_at_633_nm": {"ε1": -5.3, "ε2": 14}, "interband_ε2": {"0.5 eV": 74, "0.75 eV": 51, "1 eV": 35, "1.25 eV": 28, "1.5 eV": 21, "2 eV": 13, "3 eV": 6.6, "5 eV": 6.5}, "plasmonic_quality_−ε1/ε2_at_633_nm": 0.39, "colour_CIELAB": {"L*": 78, "a*": -2, "b*": 12, "C*": 12}, "sunlight_absorbed_by_an_opaque_piece_percent": 41, "daylight_through_a_10_nm_film_percent": 36, "width_of_hyperbolic_range_eV": 0.0, "absorption_of_a_small_sphere_in_water_um2_per_um3": {"400 to 700 nm": 28, "700 to 1350 nm": 6.0}, "mean_interband_ε2_from_800_to_2500_nm": 39}, "ground_state": {"method": "r²SCAN", "program": "dft", "energy_above_hull_meV_per_atom": 103, "magnetic_order": "none", "kind_of_order_is_decided_in_this_method": false}, "notes_on_the_results": {"notes": ["The free electrons' plasma energy is 2.16 eV (2.4 nearly perpendicular to the bc plane, 2.0 along b and 2.0 at 3° from c). The plasmon is given for light polarised in the direction in which the crystal conducts best. That polarisation's ε₁ first rises through zero at 3.04 eV, but with an ε₂ of 6.5 that is too damped to count as a plasmon. The lowest zero that is sharp, or has little loss, is the plasmon at 11.18 eV.", "Up to 8 eV, the mean ε₂ of the transitions between bands has a local peak of 9.1 at 3.9 eV. For light polarised in the direction in which the crystal conducts best, the ε₂ of the transitions between bands is already over 1 at 0.3 eV, the lowest energy that is looked at, so no onset is given. A clear window, in which it stays under 1 just above the plasmon, is looked for only where the plasmon lies under 5 eV.", "At 633 nm, depending on the polarisation, the reflectance runs from 53 to 61%, a contrast of 8 points.", "Between 0.5 and 5 eV, a small sphere of it in water absorbs with its most prominent peak at 2.84 eV, where its cross-section for each volume is 39 μm² per μm³ and ε is −2.0 + 6.9i for the polarisation that absorbs most. By 5 eV that cross-section has risen further, to 72. The sphere's plasmon needs ε₁ near −3.5 and a small ε₂.", "From 3.88 eV to 4.42 eV, ε₁ is negative for one polarisation and positive for another, and that is the widest of several such stretches. But to count as hyperbolic it has to be larger in size than ε₂ in both, and no such range is 0.05 eV wide. Within that stretch it comes nearest at 4.03 eV, where ε is −1.4 + 9.6i along b and 1.1 + 8.3i at 5° from c.", "The remaining notes are on the crystal's structure and ground state.", "The magnetic order is undecided, since the lowest states are too close to rank with confidence."]}, "run_times": {"this_property": ["r²SCAN single point with independent-particle optics (12 atoms, 189 k-points, 265 bands, k·p interpolation between the k-points): 80 s on 16 vCPUs (AMD EPYC)."]}}